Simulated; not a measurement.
{"material": "amorphous SiO₂/largely crystalline HfO₂ with an oxide layer of 50% Rb and 50% Zr", "family": "dipole layers between amorphous silica and largely crystalline hafnia", "design": {"dopant": "Rb", "codopant": "Zr", "share": 50}, "added_cations_1e14_per_cm2": {"Rb": 3.63, "Zr": 3.63}, "method": "Learned potentials made this structure. NEP89 quenched the two films, and PET-MAD relaxed them, and then, with every mass set to 25 u, melted the middle of the stack at 5000 K, held it at 3200 K for 4.5 ps, cooled it to 1400 K in 9 ps and then to 100 K, and relaxed it. r²SCAN at 500 eV (PAW, Γ point, dipole correction) then relaxed it for up to 12 steps, towards 0.12 eV/Å. Atoms tagged 0 stayed where the potentials put them, and those tagged 2 moved as one body. The undoped stacks' and crystalline oxides' values were calculated beforehand in the DFT code, with the same PAW files. A threshold shift is the vacuum step of a blank, which is the same stack with a layer of HfO₂, less this stack's.", "check_against_measurements": "This method missed its check: for six elements, differences between mean shifts were 0.32 V off, where 0.25 was allowed and predicting no change gives 0.44. That supports a large change's direction, and not its size. The other quantities are unchecked. No measured shift was compared for Rb. No measured shift was compared for Zr.", "limits": "There is no silicon channel, gate metal or fixed charge, and the layer was put at the interface by hand. The potentials have no explicit long-range electrostatics. PET-MAD's energies favour large dipoles more than r²SCAN's do, so it probably exaggerates differences between layers. The slab's free faces can set its gap. The melt's height is fixed by an assumed volume for each oxide, which the added thickness mostly repeats.", "note": "This is one small glass. Its step scatters from glass to glass by 0.6 to 1.2 V, depending on the layer, so only the mean of many is a prediction. A state's shares are as the DFT code divides it among the atoms, and another division would give other shares.", "zero_of_the_shifts": "The blank only adds HfO₂ to HfO₂, which should shift nothing, yet its vacuum step lies 0.26 ± 0.05 V from that of the stack with no layer, for an unknown cause. So the zero of these shifts is unsure by about that much, and those from the blank were mostly more negative than the measured ones.", "threshold_shift_of_all_cells_V": {"mean": -1.13, "standard_error": 0.084, "cells": 127, "mean_from_the_stack_with_no_layer": -0.869}, "r2SCAN": {"vacuum_step_hafnia_less_silica_eV": -0.615, "slab_gap_eV": 4.302, "highest_filled_state_shares": {"Si": 0.05, "O": 0.92, "Hf": 0.0, "Zr": 0.0, "Rb": 0.02}, "lowest_empty_state_shares": {"Si": 0.0, "O": 0.39, "Hf": 0.31, "Zr": 0.29, "Rb": 0.01}, "threshold_shift_V": -0.928, "largest_force_left_eV_per_angstrom": 0.076, "dopants": {"Rb": {"effective_coordination_number": 5.59, "oxygen_bond_angstrom": 2.913, "share_of_its_oxygens_on_Si": 0.57, "share_of_its_oxygens_on_Hf": 0.43}, "Zr": {"effective_coordination_number": 5.16, "oxygen_bond_angstrom": 2.075, "share_of_its_oxygens_on_Si": 0.15, "share_of_its_oxygens_on_Hf": 0.75}}, "Si_O_Si_bridges": 45, "oxygens_on_one_Si": 6, "O_O_bonds": 0}, "structure_from_the_learned_potentials": {"cell_angstrom": [10.5, 10.5, 29.0], "elements": "Si O Si Si Si O O O O Si O O Si O O O O O Si O O Si O O Si Si O Si O Si O O O O Si O O Si O Si O O O Si Si O Si Si Si O Si O O O Si O O O O O O O O Si O O O O O Si O O Hf O Hf O O O O O O Hf O O O Hf Hf O Hf O O Hf Hf Hf O O Hf O Hf O O Hf Hf Hf O Hf O O O Hf O O Hf Hf Hf O O O O O O Hf O O Hf O O O O O O O O O O Hf O O Hf Hf O O O O Zr Zr Rb O Zr Zr O O O O O O O O Rb O Rb Rb", "tags": "000010011100010000011100110110011101101110000110110000111001101111001000221212122212212122222111211121122122221122122121122111222221111112111111111111111111111111", "positions_angstrom": [[8.664, 9.329, 6.109], [10.185, 8.838, 6.048], [7.684, 6.596, 5.962], [7.259, 2.282, 8.388], [7.842, 8.578, 11.534], [2.057, 10.131, 6.03], [5.978, 1.662, 7.594], [2.626, 5.297, 10.873], [3.62, 7.577, 11.62], [2.717, 2.33, 9.03], [9.453, 3.037, 5.116], [3.985, 9.291, 7.506], [4.941, 5.082, 6.136], [10.234, 10.375, 9.433], [10.035, 4.465, 7.365], [1.264, 8.725, 8.094], [8.048, 9.364, 7.629], [1.68, 3.224, 8.162], [7.469, 8.053, 8.429], [2.335, 3.683, 14.315], [3.548, 7.252, 9.137], [1.443, 2.388, 14.681], [6.226, 5.941, 5.619], [8.746, 0.332, 5.499], [5.201, 4.37, 9.072], [3.735, 6.414, 10.508], [8.416, 2.32, 7.273], [9.125, 0.625, 10.36], [4.091, 3.182, 9.318], [5.539, 1.998, 6.049], [4.389, 0.881, 5.778], [0.586, 6.241, 12.283], [2.186, 9.659, 10.408], [7.913, 1.405, 9.589], [3.386, 0.126, 6.82], [2.096, 1.986, 10.525], [0.351, 5.043, 9.748], [2.026, 5.938, 5.983], [0.276, 8.043, 10.533], [3.504, 9.206, 11.281], [6.675, 3.667, 9.053], [6.88, 1.986, 5.126], [7.811, 8.13, 5.361], [4.512, 8.522, 8.807], [0.859, 4.606, 8.278], [9.993, 1.692, 11.218], [0.944, 2.172, 11.71], [1.22, 8.806, 6.472], [1.039, 5.146, 11.211], [5.054, 5.426, 10.328], [9.922, 4.499, 5.736], [8.8, 5.603, 5.34], [1.813, 5.718, 7.584], [5.887, 7.891, 8.288], [0.109, 7.803, 12.152], [0.836, 3.755, 11.966], [5.402, 2.216, 15.489], [4.932, 5.23, 7.739], [3.539, 5.602, 5.517], [0.905, 8.753, 13.165], [1.28, 1.582, 13.201], [0.9, 5.006, 5.219], [4.674, 9.451, 10.133], [0.871, 9.203, 9.585], [7.897, 8.049, 9.97], [9.012, 7.822, 12.411], [4.967, 3.49, 5.825], [1.839, 7.519, 5.73], [3.223, 10.402, 18.311], [8.409, 1.913, 5.702], [7.998, 6.759, 7.577], [3.024, 1.074, 8.063], [6.25, 5.216, 22.359], [7.362, 3.466, 22.068], [4.744, 0.089, 19.723], [10.083, 10.463, 21.871], [10.485, 2.829, 15.311], [7.693, 1.717, 23.882], [6.095, 3.47, 18.26], [4.884, 1.713, 23.834], [10.082, 3.459, 21.866], [3.586, 10.463, 23.457], [0.786, 5.211, 20.137], [2.114, 10.462, 22.065], [7.364, 10.468, 22.069], [9.842, 6.896, 19.714], [0.999, 1.713, 22.348], [6.002, 5.125, 20.236], [1.0, 8.713, 22.35], [2.442, 8.714, 23.88], [2.441, 1.716, 23.874], [8.838, 3.463, 23.455], [1.0, 5.212, 22.349], [9.924, 3.474, 19.826], [8.731, 1.711, 20.141], [8.757, 8.529, 19.731], [6.251, 8.717, 22.357], [3.214, 7.435, 18.661], [2.823, 5.439, 15.134], [3.509, 5.043, 19.661], [4.834, 10.466, 21.874], [4.872, 6.841, 19.649], [1.984, 1.702, 18.626], [8.838, 10.465, 23.457], [7.695, 5.214, 23.884], [1.775, 8.853, 18.184], [10.136, 1.714, 23.827], [4.885, 5.215, 23.833], [2.112, 6.963, 22.066], [6.248, 1.716, 22.358], [5.707, 0.573, 17.966], [3.649, 5.211, 16.925], [3.587, 6.962, 23.458], [3.584, 3.463, 23.457], [9.687, 10.302, 19.72], [10.081, 6.962, 21.867], [4.884, 8.713, 23.83], [0.808, 8.811, 20.169], [2.441, 5.213, 23.879], [1.071, 5.343, 16.286], [8.468, 0.18, 18.09], [8.84, 6.964, 23.458], [7.694, 8.72, 23.884], [0.792, 1.896, 20.232], [4.618, 3.385, 19.721], [3.419, 1.715, 20.127], [4.833, 6.964, 21.874], [10.136, 5.211, 23.823], [4.833, 3.463, 21.875], [2.113, 3.465, 22.062], [10.136, 8.708, 23.826], [6.103, 6.602, 18.112], [8.67, 5.162, 20.094], [5.499, 8.747, 20.125], [1.647, 8.973, 16.214], [9.885, 4.278, 16.651], [0.785, 3.521, 18.134], [7.362, 6.967, 22.074], [7.404, 1.692, 18.617], [7.382, 5.143, 18.46], [0.749, 7.108, 18.248], [9.189, 5.863, 17.784], [6.029, 1.672, 20.227], [3.092, 7.242, 14.428], [2.578, 9.089, 14.42], [2.037, 5.534, 18.318], [6.084, 0.458, 13.144], [8.719, 3.249, 18.088], [5.454, 4.074, 16.202], [4.245, 0.929, 16.482], [4.754, 4.952, 14.589], [6.499, 8.512, 12.314], [2.227, 1.382, 15.712], [3.558, 9.973, 12.664], [8.394, 10.155, 11.418], [7.384, 4.64, 16.287], [4.296, 9.876, 15.316], [3.623, 2.67, 17.825], [4.278, 3.354, 12.389], [0.646, 0.138, 18.272], [9.768, 10.345, 15.715], [6.061, 7.462, 14.78]]}, "structure_after_r2SCAN": {"cell_angstrom": [10.5, 10.5, 29.0], "elements": "Si O Si Si Si O O O O Si O O Si O O O O O Si O O Si O O Si Si O Si O Si O O O O Si O O Si O Si O O O Si Si O Si Si Si O Si O O O Si O O O O O O O O Si O O O O O Si O O Hf O Hf O O O O O O Hf O O O Hf Hf O Hf O O Hf Hf Hf O O Hf O Hf O O Hf Hf Hf O Hf O O O Hf O O Hf Hf Hf O O O O O O Hf O O Hf O O O O O O O O O O Hf O O Hf Hf O O O O Zr Zr Rb O Zr Zr O O O O O O O O Rb O Rb Rb", "tags": "000010011100010000011100110110011101101110000110110000111001101111001000221212122212212122222111211121122122221122122121122111222221111112111111111111111111111111", "positions_angstrom": [[8.664, 9.329, 6.109], [10.185, 8.838, 6.048], [7.684, 6.596, 5.962], [7.259, 2.282, 8.388], [7.878, 8.525, 11.512], [2.057, 10.131, 6.03], [5.978, 1.662, 7.594], [2.644, 5.304, 10.91], [3.61, 7.629, 11.59], [2.734, 2.341, 9.004], [9.453, 3.037, 5.116], [3.985, 9.291, 7.506], [4.941, 5.082, 6.136], [10.198, 10.31, 9.413], [10.035, 4.465, 7.365], [1.264, 8.725, 8.094], [8.048, 9.364, 7.629], [1.68, 3.224, 8.162], [7.469, 8.053, 8.429], [2.529, 3.463, 14.126], [3.554, 7.25, 9.14], [1.604, 2.2, 14.511], [6.226, 5.941, 5.619], [8.746, 0.332, 5.499], [5.212, 4.386, 9.076], [3.744, 6.424, 10.525], [8.416, 2.32, 7.273], [9.109, 0.594, 10.331], [4.104, 3.191, 9.29], [5.539, 1.998, 6.049], [4.389, 0.881, 5.778], [0.545, 6.159, 12.285], [2.166, 9.687, 10.381], [7.888, 1.375, 9.576], [3.386, 0.126, 6.82], [2.121, 1.962, 10.472], [0.37, 5.018, 9.754], [2.026, 5.938, 5.983], [0.331, 7.966, 10.503], [3.499, 9.253, 11.232], [6.683, 3.67, 9.048], [6.88, 1.986, 5.126], [7.811, 8.13, 5.361], [4.512, 8.522, 8.807], [0.859, 4.606, 8.278], [9.994, 1.68, 11.135], [0.96, 2.112, 11.636], [1.22, 8.806, 6.472], [1.059, 5.088, 11.217], [5.065, 5.438, 10.328], [9.922, 4.499, 5.736], [8.8, 5.603, 5.34], [1.813, 5.718, 7.584], [5.887, 7.891, 8.288], [0.159, 7.74, 12.122], [0.849, 3.686, 11.941], [5.597, 2.043, 15.23], [4.932, 5.23, 7.739], [3.539, 5.602, 5.517], [1.023, 8.672, 13.08], [1.33, 1.42, 13.052], [0.9, 5.006, 5.219], [4.674, 9.491, 10.096], [0.863, 9.174, 9.581], [7.949, 8.012, 9.949], [9.069, 7.832, 12.406], [4.967, 3.49, 5.825], [1.839, 7.519, 5.73], [3.433, 10.248, 18.052], [8.409, 1.913, 5.702], [7.998, 6.759, 7.577], [3.024, 1.074, 8.063], [6.465, 5.072, 22.055], [7.576, 3.322, 21.765], [4.962, -0.052, 19.442], [10.298, 10.319, 21.567], [10.651, 2.654, 15.114], [7.907, 1.573, 23.579], [6.302, 3.329, 17.961], [5.098, 1.569, 23.531], [10.297, 3.315, 21.563], [3.8, 10.319, 23.154], [1.0, 5.063, 19.843], [2.328, 10.318, 21.762], [7.578, 10.324, 21.766], [10.052, 6.744, 19.416], [1.213, 1.569, 22.044], [6.224, 4.987, 19.923], [1.215, 8.569, 22.047], [2.656, 8.57, 23.577], [2.655, 1.572, 23.57], [9.052, 3.319, 23.152], [1.214, 5.068, 22.045], [10.131, 3.33, 19.535], [8.927, 1.572, 19.842], [8.985, 8.387, 19.427], [6.465, 8.573, 22.053], [3.442, 7.291, 18.363], [3.041, 5.257, 14.881], [3.735, 4.899, 19.368], [5.049, 10.322, 21.571], [5.089, 6.707, 19.35], [2.173, 1.553, 18.34], [9.052, 10.321, 23.154], [7.909, 5.07, 23.581], [1.986, 8.698, 17.953], [10.35, 1.57, 23.524], [5.099, 5.07, 23.53], [2.327, 6.819, 21.763], [6.462, 1.572, 22.054], [5.916, 0.431, 17.689], [3.884, 5.06, 16.647], [3.801, 6.818, 23.155], [3.798, 3.319, 23.154], [9.895, 10.168, 19.419], [10.295, 6.818, 21.563], [5.098, 8.569, 23.527], [1.024, 8.675, 19.876], [2.656, 5.069, 23.576], [1.296, 5.185, 16.024], [8.682, 0.052, 17.778], [9.054, 6.819, 23.155], [7.908, 8.575, 23.581], [0.99, 1.741, 19.936], [4.83, 3.24, 19.432], [3.628, 1.579, 19.835], [5.047, 6.82, 21.57], [10.35, 5.067, 23.52], [5.047, 3.319, 21.572], [2.328, 3.321, 21.759], [10.35, 8.564, 23.523], [6.312, 6.482, 17.804], [8.883, 5.013, 19.788], [5.717, 8.604, 19.827], [1.786, 8.822, 15.998], [10.084, 4.166, 16.372], [0.998, 3.386, 17.858], [7.577, 6.823, 21.77], [7.627, 1.56, 18.316], [7.578, 5.014, 18.162], [0.977, 6.95, 17.977], [9.383, 5.752, 17.481], [6.244, 1.532, 19.925], [3.285, 7.087, 14.253], [2.768, 8.935, 14.284], [2.249, 5.379, 18.042], [6.205, 0.349, 13.081], [8.927, 3.123, 17.788], [5.658, 3.91, 15.917], [4.442, 0.776, 16.259], [4.943, 4.761, 14.292], [6.525, 8.404, 12.263], [2.391, 1.176, 15.513], [3.612, 10.05, 12.586], [8.393, 10.119, 11.394], [7.569, 4.502, 15.989], [4.504, 9.681, 15.154], [3.829, 2.518, 17.533], [4.436, 3.07, 12.229], [0.854, -0.007, 17.994], [9.925, 10.125, 15.354], [6.285, 7.312, 14.792]]}, "run_times": ["melt and quench of 2 cells with the learned potential PET-MAD, 64 runs (162 atoms): 2,123 to 4,220 s each on 4 vCPUs (AMD EPYC, Intel Xeon).", "r²SCAN relaxation, 127 runs (162 atoms): 100 to 1,238 s each on 16 vCPUs (AMD EPYC, Intel Xeon).", "HSE06 single point, 4 runs (162 atoms): 411 to 592 s each on 16 vCPUs (AMD EPYC)."]}